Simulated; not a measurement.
{"formula": "LiCa2C3H", "space_group": "P4/mbm", "property": "point defect", "of": {"defect": "P on C's site", "site": ["C", "4g", 0.3624, 0.8624, 0]}, "method": {"name": "DD-RSH-CAM supercell at one k-point, with the atoms held where r²SCAN left them after a search in PBEsol, and corrected for its size", "program": "VASP 6.6.1, with our DFT code for the band gap and the permittivities, our DFT code for the step to the valence-band top, and pydefect 0.10.1 for the correction", "known_error": "Seventeen donors' levels were 0.19 eV from measured ones on average, but the six deeper than 0.1 eV were 0.4 off and the worst 1.7. Any check of this hybrid's levels against measurement, here or in the notes, used r²SCAN's step from the supercell's highest filled level to the valence-band top. None was repeated with the hybrid's own step, which is used here. That step is calculated in our DFT code, and is taken to be the same in VASP."}, "notes": ["Only the nearest neighbours are listed, so longer bonds may be left out.", "The remaining notes are on the crystal's structure and ground state.", "The gap in r²SCAN is typically 20 to 30% too narrow, by our tests."], "caution": "Some of these results are doubtful; see the notes after them.", "values": {"host_band_gap_eV": 2.33, "stable_charges": [1, -1], "transition_levels": [{"charges": "+1/-1", "above_valence_band_eV": 0.89, "below_conduction_band_eV": 1.44}]}, "structure": {"cell": {"a": 6.792, "c": 3.75}, "sites": [["Li", "2a", 0, 0, 0], ["Ca", "4h", 0.1815, 0.6815, 0.5], ["C", "2d", 0, 0.5, 0], ["C", "4g", 0.3624, 0.8624, 0], ["H", "2b", 0, 0, 0.5]], "relaxed_in": "r²SCAN", "starting_structure": "a measured one from the Crystallography Open Database"}, "ground_state": {"method": "r²SCAN", "program": "our DFT code", "energy_above_hull_meV_per_atom": 0, "magnetic_order": "none"}, "notes_on_the_results": {"notes": ["Charges from +1 to −1 were calculated, in a supercell of 56 atoms whose images lie 9.6 Å apart. There, at one mean-value k-point, away from Γ, VASP relaxed 14 defect structures with PBEsol, and then, with r²SCAN, the best at each charge that the defect held. A relaxation stops, often at its first step in the second functional, once it is predicted to gain under 4 meV more in the first or 8 meV in the second, and that gain is counted. One that runs out of steps may have up to 50 meV left. The size correction (after Kumagai and Oba) uses a static permittivity of 13 to 45 by axis. Of two sites it is on the one that is lowest at a charge of +1, by 3.49 eV in PBEsol. Its other charges were started only there, and on another site its levels may differ.", "VASP then ran DD-RSH-CAM on four of the defect's structures and on the perfect cell, with the atoms held. Those are the states that were stable in r²SCAN or might become so, and the hybrid hasn't tested any other charge. The valence-band top is the perfect cell's highest level, moved by DD-RSH-CAM's own step from its k-point to the true top, and the gap of 2.3 eV is DD-RSH-CAM's by our DFT code. The step from the perfect cell's highest filled level to the valence-band top is 0.70 eV, by two DD-RSH-CAM runs in our DFT code on r²SCAN's structures: the perfect supercell at its one k-point, and the crystal's own cell on a k-mesh. Having only one k-point shifts that level, usually downwards through the exact exchange, and counting the step from it cancels that error. DD-RSH-CAM's share of exact exchange falls from 100% at short range to 16% at long range, which is the inverse of the crystal's electronic permittivity, and is half way between at 0.4 Å.", "As the Fermi level rises through the gap, the defect's charge goes from +1 to −1. (+1/−1) lies 0.89 eV above the valence-band top and 1.44 eV below the conduction-band bottom. It takes more than one electron at once (negative U), and there the charge 0 lies 0.58 eV higher.", "Counting from the valence-band top, the study from r²SCAN's energies, in HSE06's gap of 2.0 eV, has (+1/−1) at 0.79 eV. That puts (+1/−1) 1.20 eV below HSE06's conduction-band bottom.", "At a charge of +1, it has 1 C at 1.68 Å, where C had 1 C at 1.32 Å. At a charge of −1, it has 2 Li at 2.52 to 2.57 Å, 6 Ca at 2.67 to 2.86 Å and 1 C at 2.93 Å, where C had 1 C at 1.32 Å, 6 Ca at 2.56 to 2.88 Å and 2 Li at 2.63 Å, and one C atom has moved 1.6 Å away from the defect's site.", "At a charge of +1, DD-RSH-CAM leaves a force of 0.8 eV/Å, net of any in the perfect cell, on an atom, so that state might gain up to some tenths of an eV by relaxing."]}, "run_times": {"this_property": ["Our DFT code, r²SCAN DFPT permittivity and Born charges with their ground state (14 atoms, 80 k-points, further k-points of its own for the field's response): 12 s on 16 vCPUs (AMD EPYC).", "Our DFT code, RPA@r²SCAN dielectric matrix at one q-point with its ground state (14 atoms, 4 k-points, 722 empty bands, 150 eV screening cutoff): 8 s on 16 vCPUs (AMD EPYC).", "Our DFT code, DD-RSH-CAM single point (14 atoms, 54 k-points): 14 s on 16 vCPUs (AMD EPYC).", "Our DFT code, DD-RSH-CAM's screened stand-in single point with band energies (14 atoms, 54 k-points, bands at 4 k-points): 48 s on 16 vCPUs (Intel Xeon).", "Our DFT code, r²SCAN single point (14 atoms, 48 k-points): 9 s on 4 vCPUs (Intel Xeon).", "Our DFT code, HSE06 single point with band energies (14 atoms, 54 k-points, bands at 4 k-points): 40 s on 16 vCPUs (Intel Xeon).", "Our DFT code, r²SCAN single point with band energies (14 atoms, 108 k-points, bands at 4 k-points): 13 s on 4 vCPUs (Intel Xeon).", "Our DFT code, r²SCAN DFPT Γ-point phonons, permittivity and Born charges with their ground state (14 atoms, 80 k-points, further k-points of its own for the field's response): 19 s on 16 vCPUs (AMD EPYC).", "Our DFT code, r²SCAN DFPT Γ-point phonons with their ground state (14 atoms, 350 k-points): 35 s on 16 vCPUs (AMD EPYC).", "pydefect, finite-size charge corrections, 29 runs: 2 to 3 s each on 4 vCPUs, summing to 72 s.", "Our DFT code, DD-RSH-CAM single point of the perfect supercell for the step to the valence-band top (56 atoms, 1 k-point): 23 s on 16 vCPUs (Intel Xeon).", "Our DFT code, DD-RSH-CAM single point with band edges for the step to the valence-band top (14 atoms, 112 k-points): 36 s on 16 vCPUs (Intel Xeon).", "Its runs, timed or not, include those on the perfect crystal, and the semilocal search for the defect's structures."]}}